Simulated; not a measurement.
{"formula": "Mg2ScTi3S8", "space_group": "R-3m", "property": "orbital make-up of the electronic states", "method": {"name": "r²SCAN, with Löwdin's projections of the states", "program": "our DFT code", "known_error": "In our tests on 61 crystals, our DFT code and VASP agreed within 0.05 eV on a centre and 1 point on a share nine times in ten, but another choice of orbitals often changes a share by 10 to 60% of itself, and typically moves a centre by 0.1 eV, or by 0.3 for an early metal's d and 0.7 for a metal's p."}, "notes": ["Our DFT code projects the states on free atoms' orbitals, made orthogonal by Löwdin's method, and our own script averages over energy, so counts and shares are approximate.", "A shell's centre is the mean energy of the middle 80% of its filled states, over all its element's atoms, and its marks are the means around their 10% and 90% points. Its count includes its share of the bonds, so a formally empty shell has one too.", "Energies are from the Fermi level, and states are counted down to −17 eV. A shell may have gaps between its marks, so its centre is a mean and needn't be a level. Weight in a distant band can pull a mark far out, and the centre too.", "Densities of states are of both spins, and are converged to about 5%, except beside narrow peaks and in dips. Those at the Fermi level are averaged over about 0.1 eV, so beside a steep edge they take in its tail.", "The rest of the states lies in shells that aren't named, such as most elements' outer s, or in no orbital, as between the atoms. Most metals' empty p shells aren't projected on, so their neighbours' counts and shares take in part of that weight.", "The d shell of Sc is wide enough to take in part of the neighbours' states, so its weight in the filled states and at the Fermi level can be too high.", "The remaining notes are on the crystal's structure and ground state.", "r²SCAN can give a metal moments that are too large, or that the real one lacks, and can choose the wrong order."], "caution": "The crystal's structure or ground state is in some doubt; see the notes after the results.", "structure": {"cell": {"a": 7.344, "c": 18.288}, "sites": [["Mg", "6c", 0, 0, 0.3728], ["Sc", "3a", 0, 0, 0], ["Ti", "9d", 0.5, 0, 0.5], ["S", "6c", 0, 0, 0.2402], ["S", "18h", 0.1568, 0.8432, 0.089]], "relaxed_in": "r²SCAN", "starting_structure": "a calculated one from the Materials Project"}, "values": {"filled_shells": {"Sc 3d": {"electrons_per_atom": 1.6, "centre_eV": null, "lower_mark_eV": null, "upper_mark_eV": -2.8}, "Ti 3d": {"electrons_per_atom": 2.6, "centre_eV": -2.84, "lower_mark_eV": null, "upper_mark_eV": -0.2}, "S 3p": {"electrons_per_atom": 5.0, "centre_eV": -3.85, "lower_mark_eV": -5.4, "upper_mark_eV": -2.4}}, "states_at_the_fermi_level_per_eV_per_atom": 0.18, "mean_states_per_eV_per_atom_in_ranges_from_the_fermi_level": {"−1.5 to 0 eV": 0.14, "−0.3 to 0 eV": 0.39, "0 to 0.3 eV": 0.29, "0 to 1.5 eV": 0.54}, "shares_at_the_fermi_level_percent": {"Ti 3d": 85, "S 3p": 8, "Sc 3d": 4, "the rest": 3}, "states_at_the_fermi_level_per_eV_per_atom_of_its_element": {"Sc 3d": 0.1, "Ti 3d": 0.7, "S 3p": 0.026}}, "ground_state": {"method": "r²SCAN", "program": "our DFT code", "energy_above_hull_meV_per_atom": 56, "magnetic_order": "antiferromagnetic", "kind_of_order_is_decided_in_this_method": false}, "notes_on_the_results": {"notes": ["Part of Sc 3d lies far down, among the s bands, which pull its lower mark down to −11.1 eV, and can pull its centre too, which comes out at −4.35 eV, so neither is given as a value.", "Part of Ti 3d lies far down, among the s bands, which pull its lower mark down to −7.4 eV, so that isn't given as a value.", "Within 1.5 eV of the Fermi level the density of states, per eV and atom and averaged over about 0.1 eV, is highest (1.14) at +0.90 eV. It stays above half of that from +0.58 to +1.03 eV. Unaveraged, it is under 0.002, as in a gap or a very light band, from about −1.62 to −0.73 eV.", "The remaining notes are on the crystal's structure and ground state.", "The magnetic order is undecided, since the lowest states are too close to rank with confidence.", "The ground state's bands, in r²SCAN, touch or overlap only slightly, and that functional can close a real gap."]}, "run_times": {"this_property": ["Our DFT code, r²SCAN single point with density of states (28 atoms, 6×6×6 k-mesh, 11×11×11 k-mesh for the density of states, spin-polarised): 99 s on 16 vCPUs (AMD EPYC)."]}}